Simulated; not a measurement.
{"formula": "ZrTa4Nb5", "space_group": "P4/mmm", "property": "surface energy and work function", "of": {"face": "(1 0 1)", "termination": "TaNb, with TaNb at 0.63 Å and ZrNb at 1.29 Å beneath it as cut"}, "method": {"name": "r²SCAN on a slab", "program": "dft", "known_error": "In our r²SCAN tests, work functions were 0.2 eV too low on average and up to 0.7 (37 faces of 16 crystals), and five elements' mean surface energies within 21% of measurement; compounds' are untested."}, "notes": ["The surface stress is rough: in our test on one face of a metal, it went from 0.8 to 1.9 N/m with the mesh and the thickness.", "The cut breaks 28.1 Ta–Nb (2.83 to 2.88 Å), 8.8 Nb–Nb (3.32 Å), 8.8 Ta–Ta (3.27 to 3.32 Å), 7.0 Zr–Nb (3.00 Å) and 1.8 Zr–Zr (3.32 Å) bonds per nm², for the two new faces together.", "The slab is bare and stoichiometric. A learned potential (PET-OMat) chose its cut and starting positions, from which r²SCAN relaxed it. A reconstruction may have been missed, and no other thickness was tried.", "The values leave out spin–orbit coupling."], "structure": {"cell": {"a": 3.315, "c": 16.828}, "sites": [["Zr", "1a", 0, 0, 0], ["Ta", "2g", 0, 0, 0.2056], ["Ta", "2g", 0, 0, 0.4028], ["Nb", "1d", 0.5, 0.5, 0.5], ["Nb", "2h", 0.5, 0.5, 0.1117], ["Nb", "2h", 0.5, 0.5, 0.3037]], "relaxed_in": "r²SCAN", "starting_structure": "a calculated one from the Alexandria database", "slab": {"atoms": 40, "thickness_A": 13.0, "surface_cell": {"a": 3.32, "b": 17.15, "gamma": 90.0}}}, "values": {"surface_energy_J_per_m2": 2.36, "work_function_eV": 3.74, "tensile_surface_stress_averaged_over_directions_N_per_m": 2.1, "outer_atoms_move_out_from_slab_middle_A": {"Nb": -0.18, "Ta": -0.3}}, "ground_state": {"method": "r²SCAN", "program": "dft", "energy_above_hull_meV_per_atom": 40, "magnetic_order": "none"}, "run_times": {"this_property": ["The learned potential PET-OMat, first guess at the structure, which DFT may not use (10 atoms): 7 s on 4 vCPUs (AMD EPYC).", "The learned potential PET-OMat, screening and relaxations of candidate slabs, 3 runs (at most 112 atoms): from 30 s (1 face) to 2.7 min (15 faces) on 16 vCPUs, summing to 3.8 min.", "r²SCAN relaxation in a fixed cell, 3 runs (cell with vacuum): from 12 s (10 atoms, 121 k-points, 4 steps) to 3.2 min (40 atoms, 33 k-points, 5 steps) on 16 vCPUs (Intel Xeon), summing to 5.2 min.", "r²SCAN single point (10 atoms, 289 k-points, cell with vacuum): 29 s on 4 vCPUs (Intel Xeon).", "r²SCAN single point, 5 runs: from 12 s (10 atoms, 1,156 k-points) to 2.2 min (40 atoms, 68 k-points, cell with vacuum) on 16 vCPUs (Intel Xeon), summing to 5.9 min.", "Together these used 4.0 vCPU-hours.", "These runs were for 3 cuts of its faces together."]}}